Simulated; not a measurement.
{"material": "amorphous In₉₅Ge₅ oxide", "nominal_atomic_percent": {"Ge": 1.98, "In": 37.62, "O": 60.4}, "how_its_cells_were_made": "The learned potential PET-MAD-S 1.6 cooled 6 melts of about 101 atoms (starting temperature 3100 to 3400 K) at 68 to 230 K/ps, with its pressure corrected to DFT's, to 45% of their starting temperature, and then to 300 K in a few ps. VASP, in r²SCAN+rVV10 without spin, then relaxed each glass's atoms and volume at 0 K. Springs kept the hot anions from pairing. So fast a quench leaves more disorder than a real glass has, and the composition may really crystallise or unmix.", "remarks": ["Some of these results are doubtful; see the notes after them."], "cell": "Number 1 of 5. One cell's values scatter about the glass's.", "atoms_in_the_cell": {"Ge": 2, "In": 38, "O": 61}, "structure": {"method": "A learned potential's quench, last relaxed in r²SCAN+rVV10 by our DFT code.", "cubic_cell_side_angstrom": 11.008, "positions_angstrom": {"Ge": [[7.83, 5.48, 0.4], [0.98, 10.2, 1.34]], "In": [[5.13, 2.74, 10.98], [4.42, 10.28, 2.05], [6.78, 9.26, 4.83], [5.22, 5.36, 2.23], [2.75, 2.07, 2.29], [4.22, 8.89, 7.56], [9.17, 8.4, 7.64], [10.26, 10.83, 9.7], [7.96, 0.5, 1.92], [0.76, 4.52, 3.53], [2.5, 10.29, 4.6], [3.8, 5.78, 8.17], [10.76, 7.44, 0.99], [10.31, 5.23, 9.38], [5.6, 1.39, 4.44], [4.37, 7.56, 10.81], [7.99, 2.83, 9.49], [7.09, 8.44, 1.57], [1.14, 0.08, 7.22], [3.33, 3.94, 5.35], [6.78, 10.54, 10.03], [2.16, 2.81, 8.6], [8.34, 0.43, 6.78], [1.23, 8.05, 9.11], [10.63, 2.63, 0.53], [8.63, 6.23, 3.39], [6.06, 6.18, 5.49], [5.14, 1.36, 7.58], [3.27, 10.86, 10.16], [10.41, 9.04, 4.45], [1.17, 6.5, 6.13], [8.31, 3.29, 3.54], [10.54, 2.79, 6.69], [10.59, 0.99, 3.76], [2.39, 7.41, 3.2], [9.22, 5.53, 6.32], [6.78, 6.03, 8.68], [2.11, 5.04, 0.5]], "O": [[5.42, 9.33, 0.39], [7.14, 1.7, 7.99], [7.81, 6.89, 7.03], [2.27, 5.71, 4.53], [0.3, 0.55, 0.48], [5.04, 10.64, 8.79], [7.76, 4.92, 4.93], [3.54, 5.65, 10.18], [2.03, 2.93, 4.07], [1.4, 0.34, 2.78], [3.94, 1.07, 0.76], [9.24, 4.03, 7.97], [0.86, 3.77, 9.91], [4.67, 2.45, 5.92], [5.55, 5.12, 7.25], [9.83, 4.59, 3.01], [8.7, 9.49, 5.88], [6.82, 2.01, 2.98], [10.15, 0.94, 7.66], [5.25, 7.42, 8.86], [3.71, 6.72, 1.67], [3.89, 0.72, 3.56], [7.29, 4.76, 2.03], [6.39, 0.1, 5.87], [0.19, 9.14, 10.82], [4.16, 2.47, 9.12], [6.95, 7.49, 3.6], [0.03, 9.43, 8.1], [3.14, 10.46, 6.61], [8.8, 6.97, 1.41], [6.43, 10.16, 2.89], [4.91, 4.97, 4.24], [0.49, 10.79, 5.23], [0.69, 6.46, 10.38], [1.71, 0.72, 9.16], [2.52, 4.52, 7.22], [3.69, 8.98, 3.52], [9.9, 7.05, 4.83], [9.26, 2.03, 5.15], [9.5, 1.97, 2.24], [1.25, 3.4, 1.57], [8.44, 6.41, 9.87], [2.64, 9.75, 0.93], [6.31, 6.65, 0.62], [3.11, 8.86, 9.51], [1.37, 8.29, 4.94], [8.34, 10.02, 8.7], [0.46, 8.84, 2.43], [1.06, 6.13, 2.06], [8.15, 9.94, 0.54], [10.62, 6.71, 7.72], [4.04, 3.78, 1.41], [6.67, 4.36, 10.22], [9.26, 10.41, 3.32], [5.4, 8.15, 5.96], [2.54, 7.35, 7.49], [9.41, 1.62, 10.22], [1.49, 2.12, 6.76], [11.01, 4.62, 5.72], [9.24, 4.3, 0.04], [6.77, 1.45, 10.96]]}}, "density": {"method": "The volume that VASP's r²SCAN+rVV10 gave after the learned potential's quench.", "known_error": "It was 4% from the measured density (root mean square) in 45 oxide glasses and dense films.", "g_per_cm3": 6.83}, "thermal_conductivity": {"method": "Calculated by the harmonic theory of Allen and Feldman, in r²SCAN+rVV10 without spin, by our plane-wave PAW DFT code. That relaxed the cell's atoms again at its volume, to 0.003 eV/Å, and found its force constants by perturbation theory, at 500 eV and Γ. They were interpolated to 4×4×4 wavevectors, with the long-ranged forces of the Born charges. A mode's diffusivity sums its couplings to the others by the heat flux, and we gave that sum's delta function a Gaussian's standard deviation of 1 meV, which is four spacings of the lower half of the modes. The modes have Bose–Einstein statistics, and the structure is frozen at every temperature. Anharmonicity, the long free paths of sound waves, any electrons' heat and a film's interfaces are left out.", "known_error": "It usually reads low, and it failed its check on films. For about 55 bulk oxide glasses at room temperature, it gave a median 0.8 of the measured value, and 0.65 to 1.1 for eight in ten. About a quarter of those were measured as diffusivities, which we multiplied by our own heat capacities. For 19 oxide and nitride films the median was 0.8 too, but that range was 0.5 to 1.6, and it predicted the changes between one laboratory's films no better than assuming none. In–Zn and In–Ga–Zn oxides read 0.45 to 0.75, and no oxide of Hf or Zr could be checked. Other temperatures are nearly unchecked, and the cold values can be much lower still, as Si₃N₄'s was at 100 K.", "at_300_k_w_per_m_k": 0.793, "along_x_y_and_z_at_300_k_w_per_m_k": [0.71, 0.838, 0.83], "by_temperature_w_per_m_k": {"100 K": 0.446, "150 K": 0.583, "200 K": 0.68, "250 K": 0.747, "300 K": 0.793, "400 K": 0.847, "500 K": 0.876, "600 K": 0.893}}, "dielectric_response": {"method": "Perturbation theory in r²SCAN+rVV10 by our DFT code, on a shifted 2×2×2 mesh, with the ions' part from the harmonic modes at Γ. One soft mode can dominate that part in a cell.", "known_error": "These weren't themselves checked against measurements. In 356 oxide cells both constants were a median 2% above those of a method in VASP, whose static constant erred by about 25% against measured oxides. That one was 1.6 to 1.8 times too high for five of nine films with much La or Zr, and only 0.4 to 0.6 of the four highest measured constants, those of Nb₂O₅, SrTa₂O₆, LaLuO₃ and a bismuth borate.", "electronic_dielectric_constant": 4.46, "static_dielectric_constant": 16.6, "mean_born_charges_e": {"Ge": 3.82, "In": 3.25, "O": -2.15}}, "notes_on_the_results": {"remarks": ["3 of the 6 melts showed Bragg peaks at first, and ended amorphous only when cooled again, faster.", "1 of the 6 melts ended with crystallites or stacked layers, and is left out."]}, "run_times": ["r²SCAN+rVV10 relaxation, perturbation theory with a field and Allen–Feldman sums in our DFT code (101 atoms): 667 s on 16 vCPUs (AMD EPYC)."]}